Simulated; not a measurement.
{"formula": "RbAuC2", "space_group": "P4/mmm", "property": "refractive index and optical absorption", "method": {"name": "r²SCAN by independent particles, moved to HSE06's gap, without excitons, local fields, phonons or spin–orbit coupling", "program": "dft", "known_error": "In our tests on 54 crystals with direct gaps over 1.2 eV, it missed the refractive index measured below the gap by 3% on average, while Abbe numbers were about a quarter too high, and absorption near the edge was often only half the measured."}, "notes": ["Local fields, which are strong in a molecule or a molecular ion, would lower the index most along its bonds, and can halve the birefringence. If p, d or f levels of Au form a band edge, spin–orbit coupling mixes them, which can shrink the spread between polarisations.", "The onsets share the error of HSE06's gap. In our tests on 150 semiconductors to which it gave 1 to 4 eV, HSE06 missed the measured gap by 0.3 eV on average, and was up to about 1 eV too narrow in ionic ones.", "The remaining notes are on the crystal's structure and ground state.", "In an intermetallic compound, boride, carbide or silicide of a transition metal, the gap in r²SCAN can be too wide as well as too narrow.", "With spin–orbit coupling a gap in r²SCAN is usually too narrow, so it needn't be nearer the real one than the gap without."], "caution": "Some of these results are doubtful; see the notes after them.", "values": {"refractive_index_at_long_wavelengths": 1.94, "electronic_permittivity": 3.86, "refractive_index_at_589_nm": 2.05, "refractive_index_at_589_nm_by_polarisation": {"across c": 1.75, "along c": 2.65}, "birefringence_at_long_wavelengths": 0.688, "birefringence_at_589_nm": 0.901, "abbe_number": 9.4, "onset_of_direct_absorption_at_1_per_μm_eV": 3.09, "onset_above_band_gap_eV": 0.12, "onset_of_direct_absorption_at_10_per_μm_eV": 3.29, "direct_absorption_at_589_nm_per_μm": 0, "efficiency_of_an_ideal_solar_cell_0.5_μm_thick_by_direct_absorption_percent": 3.4}, "structure": {"cell": {"a": 4.493, "c": 5.191}, "sites": [["Rb", "1a", 0, 0, 0], ["Au", "1d", 0.5, 0.5, 0.5], ["C", "2h", 0.5, 0.5, 0.1194]], "relaxed_in": "r²SCAN", "starting_structure": "a calculated one from the Materials Project"}, "ground_state": {"method": "r²SCAN", "program": "dft", "energy_above_hull_meV_per_atom": 309, "magnetic_order": "none"}, "notes_on_the_results": {"notes": ["Every transition is moved up by 0.75 eV, which makes the least direct gap 3.09 eV, as in HSE06. The band gap in HSE06 is 2.97 eV, and without phonons nothing is absorbed between the two.", "The transition across r²SCAN's least direct gap, at A, is allowed: its Kane energy 2|p|²/m is 3.02 eV, as a mean over polarisations (0.00 across c and 9.1 along c). Several states lie at each end, and the Kane energy is summed over those at one end.", "Some polarisation reaches 1 per μm at 3.09 eV, and at 4.41 eV all of them do, a spread of 1.32 eV. By axis, it is first reached at 4.41 eV across c and 3.09 eV along c.", "Up to 10 eV, the mean ε₂, smoothed by 0.1 eV, has peaks of 3.7 at 3.6 eV, 4.0 at 4.9 eV, 1.6 at 8.2 eV and 2.3 at 9.9 eV.", "The mean indices, the absorption, its onsets and the efficiency are from n and k averaged over the three principal polarisations, whose permittivities are the eigenvalues of the complex tensor. The electronic permittivity is the mean of those eigenvalues in the static limit, and so needn't be the mean index squared.", "Sunlight (AM1.5G) offers 2.0 mA/cm² above the band gap of 2.97 eV, of which a film 500 nm thick on a mirror, with no reflection at its front, absorbs 1.4 by direct transitions. With only the radiative loss of a perfect absorber with that gap, a film's efficiency would be 3.4%.", "Spin–orbit coupling, which is left out, narrows the least direct gap by 0.37 eV, and may move the onsets by as much. The Abbe number would be lower, with the edge so near to blue light. A solar cell's efficiency could be far from this one."]}, "run_times": {"this_property": ["HSE06 single point with band energies (4 atoms, 5×5×5 k-mesh, bands at 5 k-points): 9 s on 16 vCPUs (AMD EPYC).", "r²SCAN single point with independent-particle optics (4 atoms, 150 k-points, 75-point k-mesh for the optics, 38 bands, k·p interpolation between the k-points): 24 s on 4 vCPUs (AMD EPYC).", "r²SCAN single point with independent-particle optics (4 atoms, 150 k-points, 1 k-point for the optics, 8 empty bands): 5 s on 4 vCPUs (AMD EPYC).", "Together these used 4.3 vCPU-minutes."]}}